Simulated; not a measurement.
{"formula": "Ru3Sn2S2", "space_group": "R-3m", "property": "Bader charges", "method": {"name": "r²SCAN, with Bader's analysis of the density", "program": "our DFT code", "known_error": "In our tests on over 100 crystals, our DFT code's and VASP's mean charges of an element differed by 0.01 e in the median, and by about 0.3 e at most, in perchlorates, where our DFT code's match a calculation with all the electrons."}, "notes": ["Sites are numbered by element in the order of the structure's list, and are given only where an element's atoms differ by 0.05 e or more.", "A Bader charge is not an oxidation state: in a salt it's usually smaller, and in an alloy it also counts how the atoms share the space.", "Our own script averages the atoms' charges, and gives any maximum of the density on a bond between two like atoms of a non-metal or metalloid to those atoms.", "Electrons between the atoms, as in an electride, count as an atom's unless the density has a maximum there.", "The values leave out spin–orbit coupling.", "The remaining notes are on the crystal's structure and ground state.", "The magnetic orders were compared without spin–orbit coupling, which is strong on Ru, and can change which is lowest.", "r²SCAN can give a metal moments that are too large, or that the real one lacks, and can choose the wrong order."], "caution": "The crystal's structure or ground state is in some doubt; see the notes after the results.", "values": {"mean_charges_e": {"Ru": -0.04, "Sn": 0.74, "S": -0.68}, "charges_of_unlike_sites_e": {"Sn1": 0.78, "Sn2": 0.71}, "mean_basin_volumes_Å3": {"Ru": 16.2, "Sn": 18.5, "S": 18.8}}, "structure": {"cell": {"a": 5.633, "c": 13.455}, "sites": [["Ru", "9d", 0.5, 0, 0.5], ["Sn", "3a", 0, 0, 0], ["Sn", "3b", 0, 0, 0.5], ["S", "6c", 0, 0, 0.2886]], "relaxed_in": "r²SCAN", "starting_structure": "a calculated one from the Alexandria database"}, "ground_state": {"method": "r²SCAN", "program": "our DFT code", "energy_above_hull_meV_per_atom": 78, "magnetic_order": "antiferromagnetic", "kind_of_order_is_decided_in_this_method": false}, "notes_on_the_results": {"notes": ["The remaining notes are on the crystal's structure and ground state.", "The magnetic order is undecided, since the lowest states are too close to rank with confidence."]}, "run_times": {"this_property": ["Our DFT code, r²SCAN single point with Bader charges (14 atoms, 392 k-points, spin-polarised): 53 s on 16 vCPUs (Intel Xeon)."]}}